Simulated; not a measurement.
{"formula": "Na2PbP4O12", "space_group": "P4/nbm", "property": "relaxed structure and formation energy", "method": {"name": "r²SCAN", "program": "dft", "known_error": "On oxides and halides in our tests, it missed measured formation enthalpies by 0.07 eV per atom and volumes by 1% on average. Its competing phases and elements may have used any of our builds. Put on one zero, their energies agreed within 0.13 meV per atom in nine of ten, but about one magnetic run in fifty ended in another state."}, "notes": ["A learned potential took the relaxation's first steps, and DFT finished it. No distortion of lower symmetry was looked for, except any that an order of spins or orbitals brings, so the crystal may be unstable against one.", "The values with spin–orbit coupling rest on a further run, with no atom moved. All the others leave it out. In our tests on four compounds of Pb, formation energies lay 0.12 eV per atom below measured enthalpies on average without the coupling, and 0.03 below with it.", "The hull is built from a list of measured and predicted phases of these elements, in the same method. Most of those were relaxed by a learned potential and then loosely by DFT, which in a few left the potential's cell as it was.", "Without spin–orbit coupling, which lowers free atoms of Tl, Pb, Bi and Po, the cohesive energy is too high.", "A label such as O1 counts that element's sites, in the structure's order.", "The formation energy is relative to bcc Na, fcc Pb, black P (measured enthalpies usually start from red P or else from white P, which lies higher) and O₂ molecules.", "Our list of phases has no other structure of this formula, so none was compared.", "The gap in r²SCAN is typically 20 to 30% too narrow, by our tests.", "With spin–orbit coupling a gap in r²SCAN is usually too narrow, so it needn't be nearer the real one than the gap without."], "values": {"formation_energy_eV_per_atom": -2.306, "energy_above_hull_meV_per_atom": 1, "cohesive_energy_eV_per_atom": 5.07, "band_gap_eV": 5.63, "gap_is_direct": true, "least_direct_gap_eV": 5.63, "density_g_per_cm3": 3.85, "volume_Å3_per_atom": 12.93, "magnetic_order": "none", "formation_energy_with_spin_orbit_eV_per_atom": -2.285, "band_gap_with_spin_orbit_eV": 5.03, "least_direct_gap_with_spin_orbit_eV": 5.03, "dimensions_of_bonding": 3, "is_polar": false, "nearest_neighbours_Å": {"P–O": 1.49, "Na–O": 2.32, "Pb–O": 2.62}, "neighbours": {"Na": "6 O (4 at 2.32 and 2 at 2.70 Å) [NaO₆ octahedron, uneven bonds, angles 83 to 97°]", "Pb": "8 O at 2.62 Å", "P": "4 O (2 at 1.49 and 2 at 1.62 Å)", "O1": "2 P at 1.62 Å (131° apart) and 1 Na at 2.70 Å", "O2": "1 P at 1.49 Å, 1 Na at 2.32 Å and 1 Pb at 2.62 Å"}, "shortest_distances_of_other_pairs_Å": {"Na–Pb": 3.51}, "lowest_mixture_of_other_formulas": [{"formula": "NaPbP3O9", "space_group": "P-1", "share_of_atoms": 0.737, "formation_energy_eV_per_atom": -2.271, "structure_is_by_analogy": true}, {"formula": "NaPO3", "space_group": "P-1", "share_of_atoms": 0.263, "formation_energy_eV_per_atom": -2.407, "structure_is_from": "the Materials Project"}], "energy_above_that_mixture_meV_per_atom": 1}, "structure": {"origin_choice": 2, "cell": {"a": 9.915, "c": 4.996}, "sites": [["Na", "4e", 0, 0, 0], ["Pb", "2a", 0.25, 0.25, 0], ["P", "8l", 0.5394, 0.25, 0.5], ["O", "8m", 0.1415, 0.8585, 0.3665], ["O", "16n", 0.034, 0.1864, 0.2735]], "relaxed_in": "r²SCAN", "before_relaxation": {"source": "a guess, made by putting other elements into another crystal's structure, and relaxing or resizing it with learned potentials", "space_group": "P4/nbm", "origin_choice": 2, "cell": {"a": 9.906, "c": 4.996}, "sites": [["Na", "4e", 0, 0, 0], ["Pb", "2a", 0.25, 0.25, 0], ["P", "8l", 0.5393, 0.25, 0.5], ["O", "8m", 0.1416, 0.8584, 0.366], ["O", "16n", 0.0342, 0.1861, 0.2737]]}}, "notes_on_the_results": {"notes": ["Through its 6 O, Na shares edges with 2 Pb, and corners with 8 P. Through its 8 O, Pb shares edges with 4 Na, and corners with 8 P. Through its 4 O, P shares corners with 4 Na, 2 Pb and 2 P (P–O–P 131°).", "The relaxed crystal is itself among the listed phases, one built by analogy with a form of Na₂SrP₄O₁₂.", "No moments survive from a start with parallel spins.", "The band gap is direct, at Z."]}, "run_times": {"relaxation_and_ground_state": ["The learned potential PET-MAD, first guess at the structure, which DFT may not use (38 atoms): 10 s on 4 vCPUs (AMD EPYC).", "r²SCAN single point, 2 runs (38 atoms): 19 s (12 k-points) and 49 s (24 k-points, spin-polarised) on 4 vCPUs (Intel Xeon).", "r²SCAN single point (38 atoms, 80 k-points): 7 s on 16 vCPUs (AMD EPYC).", "r²SCAN relaxation (38 atoms, 24 k-points, 6 steps): 14 s on 16 vCPUs (Intel Xeon).", "r²SCAN single point with band energies (38 atoms, 24 k-points, bands at 40 k-points): 18 s on 16 vCPUs (Intel Xeon).", "r²SCAN single point with band energies (38 atoms, 24 k-points, bands at 3 k-points): 29 s on 4 vCPUs (Intel Xeon).", "r²SCAN+SOC single point with band energies, 2 runs (38 atoms, 12 k-points): 29 s (bands at 10 k-points) and 49 s (with a search for the band edges over many further k-points) on 16 vCPUs (Intel Xeon).", "Together these used 38 vCPU-minutes."]}}